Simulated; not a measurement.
{"formula": "BaCa3F8", "space_group": "Pm-3m", "property": "phonon spectrum", "method": {"name": "harmonic phonons by finite displacements in r²SCAN", "program": "The DFT code for the forces and phonopy 4.13 for the interpolation, with our own scripts for the force constants and sums", "known_error": "In our tests of r²SCAN on insulators without moments, the highest optical frequency at Γ, without any longitudinal shift, was typically 1.3% from the measured one (91 crystals) and the entropy at 298 K 1.2% (62), with nine in ten within about 6 and 4%, but one soft polar mode was 30% too low."}, "notes": ["The force constants are from frozen waves at 10 distinct wavevectors, on a superlattice that is at least 22 Å across.", "The LO–TO splitting is from Born charges and ε∞ found by perturbation theory with r²SCAN.", "The optical frequencies at Γ are without the shift of the longitudinal modes.", "The sums over the modes are given whether or not the crystal survives to each temperature, and leave out anharmonicity and thermal expansion.", "An instability between the calculated wavevectors could be missed, as could a weak one to a uniform strain.", "The Debye temperature is that of a Debye spectrum with the same mean frequency, and can lie far from the usual one, which rests on the sound waves.", "The dispersion's lines are in the reciprocal axes of the conventional cell, and run from Γ up to the wave that doubles the primitive cell. At ζ = 0 the longitudinal modes have their shift for that direction.", "The remaining notes are on the crystal's structure and ground state.", "The gap of a halide in r²SCAN is typically 25 to 35% too narrow, by our tests."], "values": {"has_imaginary_modes": false, "highest_frequency_cm-1": 434, "optical_frequencies_at_gamma_cm-1": [80, 80, 132, 132, 132, 132, 132, 132, 182, 182, 182, 198, 198, 198, 202, 213, 213, 213, 276, 276, 276, 291, 291, 291, 310, 310, 310, 330, 330, 330, 358, 358, 401], "highest_longitudinal_frequency_at_gamma_cm-1": 434, "frequencies_at_zone_boundary_cm-1": {"X": [67, 67, 96, 102, 102, 121, 122, 152, 162, 162, 174, 184, 186, 188, 206, 206, 216, 216, 236, 236, 238, 238, 242, 273, 273, 276, 307, 307, 307, 326, 326, 327, 344, 368, 415, 416], "R": [81, 81, 81, 130, 130, 130, 131, 131, 198, 198, 207, 207, 207, 210, 210, 210, 247, 261, 261, 265, 265, 265, 265, 265, 265, 285, 285, 285, 303, 303, 303, 333, 339, 339, 339, 370], "M": [86, 96, 96, 127, 127, 133, 137, 138, 150, 185, 194, 194, 202, 202, 205, 211, 216, 222, 236, 236, 250, 256, 269, 272, 272, 288, 288, 301, 301, 305, 305, 332, 360, 360, 381, 391]}, "dispersion_cm-1": {"(ζ, 0, 0)": {"ζ = 0": [0, 0, 0, 80, 80, 132, 132, 132, 132, 132, 132, 182, 182, 182, 198, 198, 198, 202, 213, 213, 265, 276, 276, 291, 291, 291, 310, 310, 310, 324, 330, 330, 358, 358, 401, 434], "ζ = 1/4": [40, 40, 86, 87, 117, 121, 121, 128, 140, 147, 147, 184, 189, 193, 193, 210, 210, 214, 214, 218, 243, 263, 263, 285, 285, 298, 298, 309, 309, 323, 327, 327, 352, 367, 403, 429], "ζ = 1/2": [67, 67, 96, 102, 102, 121, 122, 152, 162, 162, 174, 184, 186, 188, 206, 206, 216, 216, 236, 236, 238, 238, 242, 273, 273, 276, 307, 307, 307, 326, 326, 327, 344, 368, 415, 416]}, "(ζ, ζ, 0)": {"ζ = 0": [0, 0, 0, 80, 80, 132, 132, 132, 132, 132, 132, 182, 182, 182, 198, 198, 198, 202, 213, 213, 265, 276, 276, 291, 291, 291, 310, 310, 310, 324, 330, 330, 358, 358, 401, 434], "ζ = 1/4": [56, 67, 100, 106, 127, 129, 133, 136, 140, 147, 147, 191, 192, 201, 202, 208, 212, 216, 224, 227, 248, 250, 254, 279, 288, 295, 296, 301, 307, 319, 322, 329, 355, 365, 398, 416], "ζ = 1/2": [86, 96, 96, 127, 127, 133, 137, 138, 150, 185, 194, 194, 202, 202, 205, 211, 216, 222, 236, 236, 250, 256, 269, 272, 272, 288, 288, 301, 301, 305, 305, 332, 360, 360, 381, 391]}, "(ζ, ζ, ζ)": {"ζ = 0": [0, 0, 0, 80, 80, 132, 132, 132, 132, 132, 132, 182, 182, 182, 198, 198, 198, 202, 213, 213, 265, 276, 276, 291, 291, 291, 310, 310, 310, 324, 330, 330, 358, 358, 401, 434], "ζ = 1/4": [71, 71, 110, 126, 126, 133, 139, 139, 156, 156, 158, 192, 195, 195, 205, 208, 208, 223, 223, 237, 250, 250, 263, 280, 288, 288, 297, 300, 300, 316, 316, 331, 356, 356, 389, 405], "ζ = 1/2": [81, 81, 81, 130, 130, 130, 131, 131, 198, 198, 207, 207, 207, 210, 210, 210, 247, 261, 261, 265, 265, 265, 265, 265, 265, 285, 285, 285, 303, 303, 303, 333, 339, 339, 339, 370]}}, "density_of_states": {"bin_width_cm-1": 25, "percent_of_modes": [0, 1, 2, 4, 5, 11, 5, 8, 13, 8, 8, 10, 10, 4, 5, 3, 2, 0]}, "mean_frequency_cm-1": 229, "mean_frequency_by_element_cm-1": {"Ba": 128, "Ca": 206, "F": 250}, "debye_temperature_of_the_mean_frequency_K": 439, "widest_gap_cm-1": 0, "zero_point_energy_meV_per_atom": 42.6, "vibrational_free_energy_meV_per_atom": {"50 K": 42, "100 K": 40, "200 K": 28, "298 K": 5, "600 K": -105, "1000 K": -309}, "vibrational_entropy_J_per_K_mol_atoms": {"50 K": 1.5, "100 K": 6.6, "200 K": 17.6, "298 K": 26.1, "600 K": 42.5, "1000 K": 55.0}, "isochoric_heat_capacity_J_per_K_mol_atoms": {"50 K": 3.8, "100 K": 11.6, "200 K": 19.7, "298 K": 22.3, "600 K": 24.2, "1000 K": 24.7}, "isochoric_specific_heat_at_298_K_J_per_g_K": 0.653, "mean_on_site_force_constant_N_per_m": {"Ba": 177, "Ca": 112, "F": 78}, "rms_displacement_along_one_axis_at_298_K_Å": {"Ba": 0.081, "Ca": 0.087, "F": 0.108}, "rms_displacement_along_one_axis_at_0_K_Å": {"Ba": 0.035, "Ca": 0.049, "F": 0.065}}, "structure": {"cell": {"a": 5.643}, "sites": [["Ba", "1a", 0, 0, 0], ["Ca", "3c", 0, 0.5, 0.5], ["F", "8g", 0.2632, 0.2632, 0.2632]], "relaxed_in": "r²SCAN", "starting_structure": "a calculated one from the Alexandria database"}, "ground_state": {"method": "r²SCAN", "program": "dft", "energy_above_hull_meV_per_atom": 57, "magnetic_order": "none"}, "notes_on_the_results": {"notes": ["The zone's boundary is listed only where a wave doubles the cell. The softest mode there has 58% of its kinetic energy on Ba, 31% on F and 11% on Ca, and moves the atoms mostly across the wavevector. Ba moves furthest.", "The spectrum has no gap wider than 6 cm⁻¹."]}, "run_times": {"this_property": ["r²SCAN single point, 14 runs: from 6 s (12 atoms, 4×4×4 k-mesh) to 35 s (24 atoms, 32 k-points) on 4 vCPUs (AMD EPYC), summing to 4.6 min.", "r²SCAN single point, 30 runs (48 atoms, 16 k-points): 14 to 20 s each on 16 vCPUs, summing to 8.6 min.", "r²SCAN DFPT permittivity and Born charges with their ground state (12 atoms, 54 k-points, further k-points of its own for the field's response): 12 s on 4 vCPUs (AMD EPYC).", "phonopy, phonon spectrum and thermal properties from given force constants (12 atoms): 2 s on 4 vCPUs (AMD EPYC).", "phonopy, phonon density of states from given force constants (12 atoms): 5 s on 4 vCPUs (AMD EPYC).", "phonopy, phonon dispersion from given force constants (12 atoms): 2 s on 4 vCPUs (Intel Xeon).", "Together these used 2.6 vCPU-hours."]}}